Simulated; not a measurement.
{"formula": "BaBiS2F", "space_group": "P4/nmm", "property": "electric field gradients and quadrupole couplings", "method": {"name": "r²SCAN+rVV10", "program": "dft", "known_error": "In our tests on 74 crystals, 83 quadrupole couplings of various elements lay typically 10% from the measured ones, and within 25% four times in five, though small ones can be far off."}, "notes": ["The gradients are for atoms at rest. Vzz is the tensor's principal value of largest size. A coupling is the size of eQVzz/h, for the isotope's tabulated quadrupole moment Q (Stone, IAEA, INDC(NDS)-0833, 2021, and for Bi arXiv:2503.19488). A site's number counts its element's sites in the structure's order. The gradients are calculated with harder PAW data than usual, which can change the gradients at elements other than Bi by about a tenth.", "Spin–orbit coupling is left out, which can move the gradients at and beside Bi. In our tests it moved some heavy elements' by next to nothing, and Bi's in Bi₂Se₃ by over half.", "The remaining notes are on the crystal's structure and ground state.", "The ground state's two gaps alone don't show whether spin–orbit coupling has inverted the bands.", "Without spin–orbit coupling, the gap in r²SCAN+rVV10 of a compound of Pb, Bi or Po can be far wider than the real one, as it is in PbTe and Bi₂Te₃.", "With spin–orbit coupling a gap in r²SCAN+rVV10 is usually too narrow, unless the bands are inverted, so it needn't be nearer the real one than the gap without."], "structure": {"origin_choice": 2, "cell": {"a": 4.143, "c": 14.242}, "sites": [["Ba", "2c", 0.25, 0.25, 0.112], ["Bi", "2c", 0.25, 0.25, 0.6244], ["S", "2c", 0.25, 0.25, 0.3909], ["S", "2c", 0.25, 0.25, 0.7979], ["F", "2a", 0.75, 0.25, 0]], "relaxed_in": "r²SCAN+rVV10", "starting_structure": "a calculated one from the Alexandria database"}, "values": {"sites": {"Ba": {"Vzz_1e21_V_per_m2": 3.05, "asymmetry": 0.0, "isotope": "137Ba", "quadrupole_coupling_size_MHz": 17.4, "highest_NQR_line_MHz": 8.71}, "Bi": {"Vzz_1e21_V_per_m2": -67.7, "asymmetry": 0.0, "Vzz_axis": "along c (towards a neighbouring S)", "isotope": "209Bi", "quadrupole_coupling_size_MHz": 691, "highest_NQR_line_MHz": 115}, "S1": {"Vzz_1e21_V_per_m2": -12.4, "asymmetry": 0.0, "isotope": "33S", "quadrupole_coupling_size_MHz": 20.8, "highest_NQR_line_MHz": 10.4}, "S2": {"Vzz_1e21_V_per_m2": 11.1, "asymmetry": 0.0, "isotope": "33S", "quadrupole_coupling_size_MHz": 18.6, "highest_NQR_line_MHz": 9.31}, "F": {"Vzz_1e21_V_per_m2": 1.2, "asymmetry": 0.0}}}, "ground_state": {"method": "r²SCAN+rVV10", "program": "dft", "energy_above_hull_meV_per_atom": 26, "magnetic_order": "none"}, "notes_on_the_results": {"notes": ["By Löwdin's projections, Bi's p orbital along the axis of Vzz holds 0.81 electrons, and the two across it 0.69 each on average. These counts move charge from anions to cations, so they compare only between sites with like neighbours, and to about 0.03 electron. In our tests an imbalance of under 0.2 electron followed the gradient poorly."]}, "run_times": {"this_property": ["r²SCAN+rVV10 single point with electric field gradients (10 atoms, 243 k-points, 800 eV cutoff): 42 s on 4 vCPUs (AMD EPYC).", "r²SCAN+rVV10 single point (10 atoms, 243 k-points): 14 s on 4 vCPUs (AMD EPYC).", "Together these used 3.7 vCPU-minutes."]}}